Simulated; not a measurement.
{"formula": "BaCa6O(PO4)4", "space_group": "R-3m", "property": "Seebeck coefficient against doping and temperature", "of": {"carriers": "holes"}, "method": {"name": "Boltzmann equation at a constant relaxation time, on HSE06's bands with spin–orbit coupling, as our own script fitted them to its levels and r²SCAN's", "program": "The DFT code and BoltzTraP2 26.3.1", "known_error": "In our only tests with gaps over 1 eV in r²SCAN, on three oxides and TiCoSb, whose gaps reach 2.2 eV, it fell short of all 14 measured coefficients, typically by a third. Our checks add no k-points between the lines that a note describes, so a value can occasionally be off by several times what they show, above all where many bands cross near an edge, as in a supercell."}, "notes": ["Each mass is that of one parabolic band with as many holes and the same conductivity or Seebeck coefficient.", "While one sign of carrier conducts, the coefficient depends on how the relaxation time changes with energy, and not on its length. The second set of values has scattering in proportion to the density of states, which in doped crystals missed measurements by more, nearly always falling short, and sometimes had the wrong sign.", "Doping only moves the Fermi level in the static crystal's bands, which is crude at 10²¹ per cm³. Phonon drag and polarons are left out, and whether the crystal can be so doped or so heated isn't calculated.", "The remaining notes are on the crystal's structure and ground state.", "A measured crystal that otherwise matches it is reported with a distortion to a lower symmetry, which the calculated one lacks.", "The gap in r²SCAN is typically 20 to 30% too narrow, by our tests."], "caution": "Some of these results are doubtful; see the notes after them.", "structure": {"cell": {"a": 7.094, "c": 25.054}, "sites": [["Ba", "3a", 0, 0, 0], ["Ca", "18h", 0.1553, 0.8447, 0.4361], ["P", "6c", 0, 0, 0.1334], ["P", "6c", 0, 0, 0.317], ["O", "3b", 0, 0, 0.5], ["O", "6c", 0, 0, 0.1951], ["O", "6c", 0, 0, 0.3792], ["O", "18h", 0.1174, 0.8826, 0.7048], ["O", "18h", 0.1187, 0.8813, 0.1146]], "relaxed_in": "r²SCAN", "starting_structure": "a measured one from the Crystallography Open Database"}, "values": {"net_doping_per_cm3": [1e+18, 1e+19, 1e+20, 1e+21], "seebeck_coefficient_microvolt_per_K": {"300 K": [813, 614, 415, 211], "600 K": [819, 621, 422, 216], "900 K": [818, 620, 421, 215]}, "seebeck_coefficient_with_scattering_by_density_of_states_microvolt_per_K": {"300 K": [864, 666, 466, 260], "600 K": [842, 644, 445, 238], "900 K": [830, 632, 432, 226]}, "seebeck_coefficient_by_axis_microvolt_per_K": {"a": {"300 K": [813, 615, 416, 211], "600 K": [819, 621, 422, 216], "900 K": [818, 619, 420, 215]}, "c": {"300 K": [null, null, null, null], "600 K": [null, null, null, null], "900 K": [null, null, null, null]}}, "conductivity_over_relaxation_time_1e18_per_ohm_m_s": {"300 K": [0.0019, 0.019, 0.19, 1.8], "600 K": [0.0016, 0.016, 0.16, 1.5], "900 K": [0.0013, 0.013, 0.13, 1.2]}, "conductivity_over_relaxation_time_by_axis_1e18_per_ohm_m_s": {"a": {"300 K": [0.0028, 0.028, 0.28, 2.7], "600 K": [0.0024, 0.024, 0.24, 2.3], "900 K": [0.002, 0.02, 0.19, 1.9]}, "c": {"300 K": [null, null, null, null], "600 K": [null, null, null, null], "900 K": [null, null, null, null]}}, "fermi_level_below_the_valence_band_top_eV": {"300 K": [-0.21, -0.15, -0.09, -0.02], "600 K": [-0.43, -0.31, -0.2, -0.07], "900 K": [-0.67, -0.49, -0.31, -0.12]}, "conductivity_mass_in_electron_masses": {"300 K": [15, 15, 15, 15], "600 K": [18, 18, 18, 18], "900 K": [22, 22, 22, 23]}, "seebeck_mass_in_electron_masses": {"300 K": [12, 12, 12, 11], "600 K": [6.2, 6.2, 6.2, 5.5], "900 K": [4.1, 4.1, 4.1, 3.7]}, "highest_power_factor_over_relaxation_time_1e10_W_per_m_K2_s": {"300 K": 8.1, "600 K": 7.2, "900 K": 5.8}, "doping_at_that_power_factor_per_cm3": {"300 K": 1e+21, "600 K": 1e+21, "900 K": 1e+21}, "seebeck_coefficient_at_that_power_factor_microvolt_per_K": {"300 K": 211, "600 K": 216, "900 K": 215}, "gap_of_these_bands_eV": 6.06}, "ground_state": {"method": "r²SCAN", "program": "dft", "energy_above_hull_meV_per_atom": 0, "magnetic_order": "none"}, "notes_on_the_results": {"notes": ["The holes are so heavy that they may hop rather than move in bands, which the calculation assumes.", "The bands are r²SCAN's, corrected by a fit to HSE06's own levels at 36 k-points. Near the edges the fit misses a point that is left out of it by about 1 meV, on average.", "The bands have a gap of 6.06 eV, against a gap of 4.99 eV in r²SCAN with spin–orbit coupling.", "Within 0.3 eV of their top, the valence bands have maxima at Γ (one valley) and at Γ (one valley, 0.02 eV lower).", "The sums count the calculated bands' states within 1.2 eV of the band edges, with BoltzTraP2's limit on the Fermi function's argument (fd._FD_XMAX) set to 60. For the second set, our script finds the mean squared velocity at each energy in bins of 0.005 meV, on up to eight randomly shifted k-meshes.", "BoltzTraP2 interpolated the bands from 371 k-points that symmetry leaves distinct, and misses further points near the edges by about 1 meV. The crystal's lattice planes lie up to 8.4 Å apart, so each k-point near a band edge was put on a line of 16 across the zone, at right angles to those planes. As a check, the sums were repeated with lines of half as many, and with a Fourier series that is smoother from one line to the next, each time with other random shifts. That changes the given tables of Seebeck coefficients and conductivities by 2% or less, with a coefficient's size taken as at least 86 μV/K and at most 500. The values along an axis are null wherever it conducts under 2% as well as the best, since the fit's errors of a few meV can exceed the bands' own dispersion along it.", "The values without an axis are for grains of all orientations side by side. It can conduct under 5% as well along c as it does at best, so the coefficient there is of little use.", "The highest power factor is sought among the dopings of 10¹⁷ to 10²¹ per cm³ that give the coefficient the carriers' own sign, and leave the Fermi level within 0.5 eV of the gap. At 300, 600 and 900 K it is still rising at one of those limits.", "The remaining notes are on the crystal's structure and ground state.", "The crystal's relaxation began in space group C2/m with 28 atoms in the primitive cell, and ended within 0.03 Å of the higher symmetry of space group R-3m."]}, "run_times": {"this_property": ["r²SCAN+SOC single point with band energies, 7 runs (28 atoms, 30 k-points): from 19 s (bands at 7 k-points) to 51 s (bands at 43 k-points) on 16 vCPUs (AMD EPYC), summing to 4.0 min.", "Gaussian-process model of a hybrid's correction to the bands, 3 runs: 1 to 2 s each on 4 vCPUs (Intel Xeon), summing to 5 s.", "HSE06+SOC single point with band energies, 4 runs (28 atoms, 12 k-points, light settings): from 96 s (bands at 6 k-points) to 1.9 min (bands at 9 k-points) on 32 vCPUs (AMD EPYC), summing to 7.2 min.", "r²SCAN+SOC single point with band energies, 4 runs (28 atoms, 30 k-points, bands at 65 k-points): 2.4 to 9.2 min each on 16 vCPUs (Intel Xeon), summing to 18 min.", "BoltzTraP2, band interpolation and Boltzmann transport, 3 runs (28 atoms, 9 bands): from 16 s to 17 s (both of those: 371 irreducible k-points) on 4 vCPUs (AMD EPYC), summing to 49 s.", "BoltzTraP2, band interpolation and search for valleys (28 atoms, 9 bands, 117 irreducible k-points): 3 s on 4 vCPUs (AMD EPYC).", "Together these used 9.8 vCPU-hours."]}}